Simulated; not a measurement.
{"film": "CoSi", "face": "CoSi(100)", "precursor": "Co(acac)3", "co_reactants": ["SiH2Cl2"], "abbreviations": {"Hacac": "acetylacetone (enol), C5H8O2", "acac": "acetylacetonate, C5H7O2"}, "about": "A calculated cycle of thermal atomic layer deposition (ALD), in growth on one face of the film itself, so it says nothing of nucleation on another material. Its values are calculated, and use a measurement only where they say so. The precursor and the process may never have been tried, and volatility wasn't calculated. * marks an adsorbed species, (g) a gas and (s) a solid. Formulas show which atoms are joined, and no multiple bonds.", "caveat": "In rev-vdW-DF2's tests of this slab with Cl, CO and an adatom, a finer k-mesh than the energies' moved an energy of adsorption by up to 0.008 eV (0.5%), a wider cell (where the site was the same) by 0.005 eV (0.3%), and more held layers by 0.01 eV (0.7%), where the percentages are of those energies' mean size. The clean slab has no moment in rev-vdW-DF2, but r²SCAN+rVV10 has a magnetic state that is 20 meV an atom lower, which isn't used.", "series": ["Thermal ALD on CoSi(100) with SiH2Cl2, in which the metal's precursor changes", "Thermal ALD on CoSi(100) from Co(acac)3, in which the co-reactant changes", "Thermal ALD from Co(acac)3 and SiH2Cl2, in which the film or its face changes"], "conditions": "Co(acac)3 at 10 Pa for 2 s, then SiH2Cl2 at 100 Pa for 10 s, each followed by 5 s in vacuum.", "method": {"slab": "The slab was cut from the crystal at rev-vdW-DF2's lattice (a = 4.419 Å), and is 7.5 Å thick, with its lowest 50% of atoms held and Co and Si outermost. In rev-vdW-DF2 it had the lowest surface energy, by only 1 to 3%, of 29 endings of 6 low-index faces that aren't polar, each in its smallest cell, at chemical potentials midway between those of the film's equilibria with its two neighbouring solids.", "dft": "Plane-wave PAW DFT in our DFT code. Each adsorbed fragment and each step was calculated alone on a slab about 11 to 14 Å wide. Learned potentials proposed poses and paths, and rev-vdW-DF2 gave the structures and the adsorbates' harmonic vibrations. r²SCAN+rVV10, optB88-vdW and RPBE are single points on those. optB88-vdW is close kin to rev-vdW-DF2, so their agreement shows little. RPBE has no dispersion, and can leave a molecule unbound on those structures, which acts as a false barrier to its landing, so its kinetics means little for bulky precursors. r²SCAN+rVV10 would make this slab a magnet, so for states with a moment it ran without spin, and rev-vdW-DF2's change with spin was added. ", "network": "The steps were listed by rule: the loss of each ligand, the scissions of small fragments, chosen transfers of H and of ligands, and the ways to volatile products. A step outside that list may be faster. A metal complex or silane that any of our cycles doses is taken only in the pose in which it lands, even where a step makes it on the face. Some have a form that is lower by 0.2 to about 2 eV, so such a step can be far too slow. A larger ligand breaks down only by the one or two routes that a rough search with the learned potential PET-MAD found easiest, and takes H in one order. That choice matters: for one Ru precursor, adding other cycles' carbon fragments cut the growth 7 to 600 times, and the precursor's own deposition thousands of times.", "rates": "Harmonic transition-state theory, on the adsorbates' own modes less a saddle's lowest, with those under 50 cm⁻¹ raised to that, and ideal gases with their full entropy. There's no tunnelling, and equivalent paths count once. Diffusion and a molecule's landing in its adsorbed state are assumed to have no barrier. An atom joins or leaves a solid, with no barrier, as a bare adatom. On a flat face a lone one usually lies well above the solid, so the last ligand may leave more easily at a real step or island. A metal atom can also do so with one of the face's O, as at a kink, and in a further run with one halogen. Either can give etching, which may or may not be real. Where DFT's layers of a compound film's own elements, or of Al or Zn, gather into islands, atoms also pass straight between those and the solids, which can speed etching as well as growth, though a step's values are a lone adatom's. Other atoms first have to leave theirs.", "simulation": "Our own mean-field rate equations, with 15 sites a nm² and nothing fitted to measurements, ran from the clean face for up to 100 cycles. Residues can go on building up for thousands, so even a growth that isn't marked as still changing may later fall, or stop. By-products never return, one with a metal, Si or B but no C or H leaves no faster than its vapour pressure in that functional allows (where it isn't also a reactant, and the calculated solids and 100 Pa of O2 can make it up; RPBE's is often many powers of ten above the others', and can give false etching), and the face keeps its structure. In a cycle, residues stay on top and block the face, and a solid that their chemical potentials favour is only noted. The precursor was also run by itself, on the steps that all its cycles on this face share, and once more with its metal's carbides, nitrides, oxides and phosphides free to grow and one atomic layer of the film within reach. Any carbon of its own can also become graphite, with no barrier, in a third such run, and in no other. In those three its own O, and its N except on a nitride, are crowded as its other fragments are. No other solid has a surface of its own, so the model can miss the growth of an oxide that ends a real window. The cycles ended sooner only where they repeated exactly, or were very slow to integrate. Any others are marked as still changing if their deposit varied by over 5% plus 0.005 atoms a nm² in the last 30, unless they swing. A swing's mean can depend on the time steps. The metal and each calculated compound of the film's two elements can grow, with no barrier to nucleation or to mixing, though a bare metal atom reaches a compound only through its pure solid, and one atomic layer of the earlier film can react in each cycle, or in the whole of a reactant's run by itself. Many windows rest on that depth. Si or B that nothing takes up stays adsorbed, so its dose limits itself by assumption. Bare foreign adatoms that are under 1e-20 a site name no solid, unless the face also holds islands of them, or bare carbon chains.", "crowding": "A fragment's binding weakens as in DFT's layers of it, or of one with the same two or more atoms other than H, and steeply beyond the densest, which a small cell can make too sharp for a large ligand. Any other, and NH3, is raised by the layer's spreading pressure times its van der Waals footprint, and if it's volatile by at most its binding. Any attraction in DFT's layers is left out, unless single atoms gather into islands. A gas with a calculated vapour pressure counts as volatile above 1e-4 Pa, a sharp switch that can itself start or stop the growth. Only this cycle's own layers lend their curves, so another cycle on this face may crowd the same fragment differently. A molecule that may lie on top of the layer takes almost no room, so one that evaporates slowly can pile up past a layer. A metal complex's saddle is raised as its reactants are, and any other by the mean of its two sides. There are no hydrogen bonds between unlike species, so NH3 and H2O are hindered too much. In 5678 of our rev-vdW-DF2 calculations of a fragment or a saddle in a layer of another, made after this rule was chosen, the mean rise was 0.52 eV, and 0.80 eV by this rule, whose mean error was 0.50 eV (77% of the rises' mean size). 40% of those layers were of O, CO, Cl or F, and 75% on pure metals. A full layer can jam, since a step's products need their whole size in it, which can give a false lack of growth. Growth can be very sensitive to those sizes: making one residue 7% smaller cut one cycle's a hundredfold, and giving fragments that differ only in H their own sizes, in place of one, moved some onsets by over 200 K, in several functionals alike. The model also assumes that H crowds only H, that bare metal atoms crowd only each other, that a co-reactant's own O, N, halogen, Si, B, Al or Zn species crowd only each other (but for O beside a halide or oxide precursor), and that all the rest crowd each other. In DFT's layers those groups do crowd each other. The assumption stands in for a real layer's defects and for reactions on top of it, so the groups' amounts can add up to more than a real face holds. One further run has a single group. Where a layer was calculated in two cells, and its lone fragment binds more strongly in the wider one than in the narrower, that gain is left out, as is any smaller repulsion."}, "checks_against_measurements": ["This model missed our pass mark against published processes (70% of each outcome right, and temperatures within 50 K, better than guessing their median and 75% in order). So did an earlier version, whose cases guided its changes. It ran at its own doses, on flat faces, and is fitted to no case, but wasn't built blind to any. Growth counted, self-limited or not, at any temperature that the paper tried, unless one foreign solid stayed favoured. The figures are rev-vdW-DF2's. Its new cases are too few for a pass. Of 6 processes that grew the metal, it grew it in 3, but all of those are just old cases with one more dose. In 6 that grew an oxide or a nitride, it grew no metal, but nothing else either. For 7 precursors, its temperatures of decomposition were a mean 219 K from the published ones (42% of the absolute temperature; +162 K with its sign), or 120 K (23%; +40 K) if their carbon can become graphite, against 85 K for guessing their median. Many of the published ones are only upper bounds, and one is disputed. On the old cases, which are no test of the changes, it grew the metal in 19 of the 24 that did (RPBE in 4, and rev-vdW-DF2 in 2 if every adsorbate crowds every other), and wrongly in 3 of the 11 that didn't. It was off by 78 K (16%; +58 K) in 18 lowest reported temperatures of growth, against 47 K for guessing, and by 267 K (50%; +255 K) in 8 of decomposition, or 126 K (24%; +37 K) with graphite, against 86 K. Temperatures outside 50 to 650 °C count as those ends, and without graphite 9 of the 15 precursors didn't decompose below 650 °C. Most of the processes that grew the metal burn the ligands of Ru, Rh or Ir, and none confirms the model's growth from a chloride, or of a silicide or an aluminide.", "Against the tabulated enthalpies of 26 whole reactions of 12 precursors (halides, carbonyls and RuO₄), for each molecule of precursor, the mean absolute error was 1.57 eV (47% of the mean size) in rev-vdW-DF2, 1.59 (47%) in r²SCAN+rVV10, 1.94 (57%) in optB88-vdW and 1.76 (52%) in RPBE. Every one was too far uphill in every method, so the methods' spread doesn't show this error. VASP repeated three of them in all but RPBE, and was a further 0.05 to 0.36 eV uphill (2% to 13% of the error). In rev-vdW-DF2, 93 differences between them of over 0.3 eV (5.1 on average) were 15% off, and 95% had the right sign. So rev-vdW-DF2 missed our pass mark (0.5 eV and 15%). For 3 that burn two precursors' ligands, the mean absolute error was 5.53 eV (8.9% of the mean size) in rev-vdW-DF2, 4.46 (7.1%) in r²SCAN+rVV10, 5.67 (9.1%) in optB88-vdW and 4.88 (7.8%) in RPBE. So rev-vdW-DF2 missed our pass mark (the same).", "Against 15 barriers of small molecules on Ru, Rh, Ir and NiAl, derived from measurements (three are those of functionals that match molecular beams, one of them RPBE), the mean absolute error was 0.41 eV (46% of the mean size) in rev-vdW-DF2, 0.50 (55%) in r²SCAN+rVV10, 0.35 (39%) in optB88-vdW and 0.16 (18%) in RPBE. On average rev-vdW-DF2 put the 7 from the gas 0.56 eV (77%) too low, the 5 splittings on the surface 0.29 eV (31%) too low and the 3 recombinations 0.28 eV (22%) too high. In rev-vdW-DF2, 29 differences between them of over 0.2 eV (0.87 on average) were 58% off, and 86% had the right sign. So rev-vdW-DF2 missed our pass mark (0.2 eV and 25%, with differences under 50% off and 85% right in sign). RPBE met it. Trends between faces are barely tested. No measured case had a halogen, a precursor or a large ligand, or was on Mo or a silicide.", "Against 9 binding energies of H, O and small molecules on Ru, Rh and Ir, derived from measurements, the mean absolute error was 0.33 eV (29% of the mean size) in rev-vdW-DF2, 0.49 (43%) in r²SCAN+rVV10, 0.33 (29%) in optB88-vdW and 0.29 (25%) in RPBE. In rev-vdW-DF2, all of them were too strong. RPBE's error is mostly that of NH₃ and two alkanes, which it binds too weakly or not at all. In rev-vdW-DF2, 7 differences between them of over 0.2 eV (0.61 on average) were 25% off, and 100% had the right sign. So rev-vdW-DF2 missed our pass mark (0.2 eV and 25%, with differences under 50% off and 85% right in sign). Trends between faces are barely tested. No measured case had a halogen, a precursor or a large ligand, or was on Mo or a compound."], "this_network": {"fragments": 85, "steps": {"with a saddle": 121, "with no saddle on their lowest proposed path": 2, "with an estimated top": 2, "dropped, since a fragment of theirs falls apart by itself": 1}, "layers": 17}, "how_steps_are_given": "Each functional's list is the reaction energy and the barrier (electronic, in eV), and log10 of the rate constant per second at 200, 300 and 400 °C. All are for the bare face, and count from reactants that lie apart, so crowding changes them. A rate is the constant times each reactant's coverage, and a landing's is for one site at its dose's pressure. The bonds and the prefactor are rev-vdW-DF2's, and the prefactor goes with the electronic barrier at 300 °C. The lists of fastest steps rank only scissions, chosen transfers and desorption, and not additions or most other reverse steps, which may be faster.", "cycle": {"simulation": "rev-vdW-DF2's at 450 °C", "outcome": "self-limited growth, off the film's composition, with solid C favoured", "its last cycle's balance for each Co atom, to two figures, without traces but with side reactions, which an endless supply of gas can make huge": "Co(acac)3(g) + 24000 SiH2Cl2(g) → CoSi2(s) + 24000 SiCl2(g) + 0.55 CO2(g) + 4.8 C2H2(g) + 4.9 CO(g) + 24000 H2(g) + 4 HCl(g)", "route": "One closed route along that cycle's net flows, for one unit of CoSi2. Others run beside it, so its net reaction needn't be the balance.", "net": {"reaction": "Co(acac)3(g) + 13/2 SiH2Cl2(g) → CoSi2(s) + 9/2 SiCl2(g) + 9/2 C2H2(g) + 6 CO(g) + 21/2 H2(g) + 4 HCl(g)", "electronic energy, and free energy at 200, 300 and 400 °C with each gas at 1 bar, in eV": {"rev-vdW-DF2": [28.46, 10.77, 7.63, 4.47], "r²SCAN+rVV10": [32.41, 14.71, 11.57, 8.42], "optB88-vdW": [28.51, 10.81, 7.67, 4.52], "RPBE": [25.21, 7.52, 4.38]}, "by_other_methods": {"about": "Enthalpy at 298 K, partly from measurement. The gases and the solid's free atoms are in each method, in Gaussians, with rev-vdW-DF2's vibrations. The atoms condense by their elements' measured enthalpies of sublimation (CRC Handbook, 2000), and a compound forms from its elements in rev-vdW-DF2. It has no spin–orbit coupling, whose lowering of a heavy atom would put deposition further downhill. No rate or simulation uses it. Against the tabulated enthalpies of 12 reductions of gaseous halides and oxides by H₂, the mean absolute error was 0.46 eV (20% of the mean size) in ωB97M-V, 0.55 (23%) in ωB97M(2) and 0.35 (15%) in CCSD(T). So ωB97M-V missed our pass mark (0.5 eV and 15%). On the 26 reactions by which the slabs' methods were checked, the mean absolute error was 0.72 eV (21% of the mean size) in ωB97M-V, 0.85 (25%) in ωB97M(2) and 0.32 (9.4%) in CCSD(T). On the 3 that burn ligands, the mean absolute error was 1.68 eV (2.7% of the mean size) in ωB97M-V, 1.68 (2.7%) in ωB97M(2) and 0.32 (2.1%) in CCSD(T) (on the 1 that gave a value). No scored case had Rh or Ir. The double hybrid ωB97M(2) can break down on Ni and Co complexes: it gives 4.0 eV for Ni(CO)4 → Ni + 4 CO, over twice CCSD(T)'s 1.9. No scored case had Co.", "enthalpy_at_25_°C_eV": {"ωB97M-V": 24.39, "ωB97M(2)": 25.14}}}, "doses": [{"dose": "Co(acac)3", "sum": "Co(acac)3(g) + 2 Si* → CoSi2(s) + 6 CO(g) + 21/2 H2(g) + 9/2 C2*", "steps": [{"step": "Co(acac)3(g) → Co(acac)3*", "rev-vdW-DF2": [-2.16, 0.0, 3.6, 3.6, 3.6], "r²SCAN+rVV10": [-2.54, 0.0, 3.6, 3.6, 3.6], "optB88-vdW": [-2.31, 0.0, 3.6, 3.6, 3.6], "RPBE": [0.79, 0.79, -13.1, -11.6, -10.5]}, {"step": "Co(acac)3* → Co(acac)2* + acac*", "note": "Its lowest proposed path only rose, with no saddle, so the barrier is a lower bound for that path.", "rev-vdW-DF2": [-1.73, 0.87, 4.6, 6.2, 7.3], "r²SCAN+rVV10": [-1.53, 1.0, 3.2, 4.8], "optB88-vdW": [-1.61, 0.84, 5.0, 6.5, 7.6], "RPBE": [-1.17, 0.48, 8.8, 9.6, 10.3], "log10_prefactor": 13.9}, {"step": "Co(acac)2* → Co(acac)* + acac*", "note": "Its top is the highest of several saddles.", "rev-vdW-DF2": [-0.65, 6.2, 7.6, 8.6], "r²SCAN+rVV10": [-0.54, 4.1, 5.8, 7.1], "optB88-vdW": [-0.44, 0.79, 6.0, 7.4, 8.4], "RPBE": [-0.45, 0.57, 8.4, 9.4, 10.1], "bonds_at_the_saddle": "Co–O 1.94 Å", "log10_prefactor": 14.4}, {"step": "Co(acac)* → Co(CH3C(O)CHC(CH2)O)* + H*", "rev-vdW-DF2": [0.19, 0.84, 4.6, 6.0, 7.0], "r²SCAN+rVV10": [0.05, 5.4, 6.7, 7.5], "optB88-vdW": [0.21, 0.94, 3.5, 5.1, 6.2], "RPBE": [0.17, 0.91, 3.9, 5.4, 6.5], "bonds_at_the_saddle": "C–H 1.56 Å", "log10_prefactor": 13.4}, {"step": "Co(CH3C(O)CHC(CH2)O)* → Co* + CH3C(O)CHC(CH2)O*", "note": "Its top is the highest of several saddles.", "rev-vdW-DF2": [0.41, 1.26, 0.2, 2.5, 4.1], "r²SCAN+rVV10": [0.66, -1.8, 0.9, 2.8], "optB88-vdW": [0.38, 1.21, 0.7, 2.9, 4.5], "RPBE": [0.42, 1.16, 1.2, 3.4, 4.9], "bonds_at_the_saddle": "Co–O 2.04 Å", "log10_prefactor": 13.6}, {"step": "acac* → CH3C(O)CHC(CH2)O* + H*", "times": "2", "rev-vdW-DF2": [0.12, 0.68, 6.4, 7.5, 8.3], "r²SCAN+rVV10": [0.13, 0.69, 6.2, 7.4, 8.2], "optB88-vdW": [0.09, 0.71, 6.0, 7.2, 8.0], "RPBE": [0.13, 0.69, 6.3, 7.4, 8.2], "bonds_at_the_saddle": "C–H 1.59 Å", "log10_prefactor": 13.5}, {"step": "CH3C(O)CHC(CH2)O* → CH3CCHC(CH2)O* + O*", "times": "3", "rev-vdW-DF2": [0.04, 1.34, -0.7, 1.7, 3.4], "r²SCAN+rVV10": [0.09, 1.43, -1.6, 0.9, 2.7], "optB88-vdW": [0.05, 1.38, -1.1, 1.3, 3.1], "RPBE": [0.27, 1.45, -1.9, 0.7, 2.5], "bonds_at_the_saddle": "C–O 1.98 Å", "log10_prefactor": 13.5}, {"step": "CH3CCHC(CH2)O* → CH3CCHCCH2* + O*", "times": "3", "rev-vdW-DF2": [-0.41, 0.87, 3.6, 5.2, 6.3], "r²SCAN+rVV10": [-0.64, 0.83, 4.1, 5.6, 6.6], "optB88-vdW": [-0.36, 0.91, 3.2, 4.9, 6.0], "RPBE": [-0.29, 1.15, 0.6, 2.7, 4.2], "bonds_at_the_saddle": "C–O 1.98 Å", "log10_prefactor": 12.9}, {"step": "CH3CCHCCH2* → CH3CCHCCH* + H*", "times": "3", "rev-vdW-DF2": [-0.08, 0.29, 10.8, 11.2, 11.5], "r²SCAN+rVV10": [-0.09, 0.31, 10.7, 11.1, 11.4], "optB88-vdW": [-0.06, 0.34, 10.4, 10.9, 11.2], "RPBE": [-0.07, 0.31, 10.7, 11.1, 11.4], "bonds_at_the_saddle": "C–H 1.61 Å", "log10_prefactor": 13.8}, {"step": "CH3CCHCCH* → CH2CCHCCH* + H*", "times": "3", "rev-vdW-DF2": [0.55, 0.9, 4.4, 5.9, 6.9], "r²SCAN+rVV10": [0.58, 0.93, 4.1, 5.6, 6.7], "optB88-vdW": [0.54, 0.93, 4.1, 5.7, 6.8], "RPBE": [0.65, 1.03, 3.1, 4.8, 6.0], "bonds_at_the_saddle": "C–H 1.84 Å", "log10_prefactor": 13.8}, {"step": "CH2CCHCCH* → CH2CCHC* + CH*", "times": "3", "rev-vdW-DF2": [0.71, 1.63, -3.7, -0.7, 1.4], "r²SCAN+rVV10": [0.66, 1.76, -5.0, -1.9, 0.4], "optB88-vdW": [0.7, 1.63, -3.7, -0.7, 1.4], "RPBE": [0.8, 1.75, -5.0, -1.8, 0.4], "bonds_at_the_saddle": "C–C 2.13 Å", "log10_prefactor": 13.6}, {"step": "CH2CCHC* → CH2CCC* + H*", "times": "3", "rev-vdW-DF2": [0.64, 1.16, 2.1, 4.0, 5.4], "r²SCAN+rVV10": [0.57, 1.14, 2.4, 4.3, 5.6], "optB88-vdW": [0.7, 1.24, 1.3, 3.4, 4.9], "RPBE": [0.78, 1.36, 0.0, 2.3, 4.0], "bonds_at_the_saddle": "C–H 1.81 Å", "log10_prefactor": 14.3}, {"step": "CH2CCC* → CH2C* + C2*", "times": "3", "rev-vdW-DF2": [0.65, 1.21, 0.8, 3.0, 4.5], "r²SCAN+rVV10": [0.55, 1.18, 1.1, 3.2, 4.7], "optB88-vdW": [0.63, 1.23, 0.6, 2.8, 4.4], "RPBE": [0.63, 1.29, 0.0, 2.3, 3.9], "bonds_at_the_saddle": "C–C 2.05 Å", "log10_prefactor": 13.6}, {"step": "CH2C* → CHC* + H*", "times": "3", "rev-vdW-DF2": [0.65, 0.84, 5.5, 6.8, 7.7], "r²SCAN+rVV10": [0.64, 0.85, 5.3, 6.6, 7.6], "optB88-vdW": [0.62, 0.92, 4.5, 6.0, 7.1], "RPBE": [0.52, 1.0, 3.7, 5.4, 6.5], "bonds_at_the_saddle": "C–H 1.78 Å", "log10_prefactor": 14.1}, {"step": "CHC* → C2* + H*", "times": "3", "rev-vdW-DF2": [0.45, 0.83, 5.3, 6.6, 7.5], "r²SCAN+rVV10": [0.34, 0.72, 6.4, 7.6, 8.4], "optB88-vdW": [0.58, 1.0, 3.5, 5.1, 6.3], "RPBE": [0.64, 1.08, 2.6, 4.4, 5.7], "bonds_at_the_saddle": "C–H 1.66 Å", "log10_prefactor": 13.9}, {"step": "C2* → 2 C*", "times": "3/2", "rev-vdW-DF2": [1.18, 2.15, -9.6, -5.6, -2.9], "r²SCAN+rVV10": [1.43, 2.37, -11.9, -7.6, -4.5], "optB88-vdW": [1.04, 2.1, -9.0, -5.2, -2.5], "RPBE": [1.65, 2.48, -13.2, -8.6, -5.4], "bonds_at_the_saddle": "C–C 2.12 Å", "log10_prefactor": 13.3}, {"step": "CH* + O* → HCO*", "times": "3", "rev-vdW-DF2": [0.41, 1.23, 0.2, 2.5, 4.1], "r²SCAN+rVV10": [0.56, 1.32, -0.8, 1.6, 3.3], "optB88-vdW": [0.47, 1.32, -0.8, 1.6, 3.3], "RPBE": [0.11, 1.05, 2.1, 4.0, 5.4], "bonds_at_the_saddle": "C–O 1.89 Å", "log10_prefactor": 13.3}, {"step": "HCO* → CO* + H*", "times": "3", "rev-vdW-DF2": [-0.78, 0.49, 8.7, 9.6, 10.2], "r²SCAN+rVV10": [-0.82, 0.61, 7.5, 8.6, 9.4], "optB88-vdW": [0.47, 9.0, 9.8, 10.4], "RPBE": [-0.9, 0.36, 10.1, 10.7, 11.2], "bonds_at_the_saddle": "C–H 1.13 Å", "log10_prefactor": 13.9}, {"step": "C* + O* → CO*", "times": "3", "rev-vdW-DF2": [-1.45, 1.29, -0.3, 2.1, 3.7], "r²SCAN+rVV10": [-1.52, 1.33, -0.7, 1.8, 3.5], "optB88-vdW": [-1.36, 1.43, -1.8, 0.9, 2.7], "RPBE": [-2.04, 0.99, 2.9, 4.7, 6.0], "bonds_at_the_saddle": "C–O 1.86 Å", "log10_prefactor": 13.4}, {"step": "CO* → CO(g)", "times": "6", "rev-vdW-DF2": [2.08, 2.08, -5.6, -1.9, 0.6], "r²SCAN+rVV10": [2.26, 2.26, -7.5, -3.5, -0.7], "optB88-vdW": [2.04, 2.04, -5.2, -1.6, 0.9], "RPBE": [1.72, 1.72, -1.7, 1.3, 3.4], "log10_prefactor": 16.4}, {"step": "2 H* → H2*", "times": "21/2", "rev-vdW-DF2": [-0.21, 0.22, 11.6, 12.0, 12.3], "r²SCAN+rVV10": [-0.26, 0.16, 12.2, 12.5, 12.7], "optB88-vdW": [-0.2, 0.26, 11.1, 11.6, 11.9], "RPBE": [-0.21, 0.26, 11.1, 11.6, 11.9], "bonds_at_the_saddle": "H–H 1.97 Å", "log10_prefactor": 13.9}, {"step": "H2* → H2(g)", "times": "21/2", "rev-vdW-DF2": [0.66, 0.66, 8.5, 9.6, 10.3], "r²SCAN+rVV10": [0.83, 0.83, 6.6, 8.0, 9.0], "optB88-vdW": [0.59, 0.59, 9.2, 10.2, 10.8], "RPBE": [0.44, 0.44, 10.8, 11.5, 11.9], "log10_prefactor": 15.3}, {"step": "Co* → Co(s)", "note": "r²SCAN+rVV10's energy is left out, since the adatom's borrowed change with spin wouldn't cancel against the solid's own. That functional's simulation still uses it.", "reaction_energy_eV": {"rev-vdW-DF2": -1.12, "optB88-vdW": -1.08, "RPBE": -0.96}}, {"step": "1/2 Co(s) + Si* → 1/2 CoSi2(s)", "times": "2", "reaction_energy_eV": {"rev-vdW-DF2": -0.59, "r²SCAN+rVV10": -0.55, "optB88-vdW": -0.58, "RPBE": -0.57}}]}, {"dose": "SiH2Cl2", "sum": "13/2 SiH2Cl2(g) + 9/2 C2* → 9/2 SiCl2(g) + 9/2 C2H2(g) + 4 HCl(g) + 2 Si*", "steps": [{"step": "SiH2Cl2(g) → SiH2Cl2*", "times": "13/2", "rev-vdW-DF2": [-1.66, 0.0, 4.9, 4.9, 4.8], "r²SCAN+rVV10": [-1.88, 0.0, 4.9, 4.9, 4.8], "optB88-vdW": [-1.6, 0.0, 4.9, 4.9, 4.8], "RPBE": [-0.72, 0.0, 4.9, 4.9, 4.8]}, {"step": "SiH2Cl2* → SiHCl2* + H*", "times": "13/2", "rev-vdW-DF2": [-0.08, 0.3, 10.6, 11.1, 11.4], "r²SCAN+rVV10": [-0.15, 0.34, 10.2, 10.8, 11.2], "optB88-vdW": [0.06, 0.33, 10.3, 10.8, 11.2], "RPBE": [0.02, 0.32, 10.4, 10.9, 11.3], "bonds_at_the_saddle": "Si–H 2.65 Å", "log10_prefactor": 13.7}, {"step": "SiHCl2* → SiHCl* + Cl*", "times": "2", "rev-vdW-DF2": [0.13, 0.19, 10.7, 11.1, 11.3], "r²SCAN+rVV10": [0.16, 0.19, 10.8, 11.1, 11.4], "optB88-vdW": [0.11, 0.2, 10.7, 11.0, 11.3], "RPBE": [0.15, 0.2, 10.7, 11.0, 11.3], "bonds_at_the_saddle": "Si–Cl 2.82 Å", "log10_prefactor": 12.8}, {"step": "SiHCl2* → SiCl2* + H*", "times": "9/2", "rev-vdW-DF2": [0.27, 0.27, 10.7, 11.2, 11.6], "r²SCAN+rVV10": [0.32, 0.32, 10.1, 10.7, 11.2], "optB88-vdW": [0.25, 0.25, 10.8, 11.3, 11.7], "RPBE": [0.26, 0.26, 10.8, 11.3, 11.7], "bonds_at_the_saddle": "Si–H 2.22 Å", "log10_prefactor": 13.6}, {"step": "SiCl2* → SiCl2(g)", "times": "9/2", "rev-vdW-DF2": [2.42, 2.42, -7.8, -3.5, -0.5], "r²SCAN+rVV10": [2.89, 2.89, -12.8, -7.6, -4.0], "optB88-vdW": [2.29, 2.29, -6.4, -2.4, 0.5], "RPBE": [1.55, 1.55, 1.5, 4.1, 6.0], "log10_prefactor": 17.8}, {"step": "SiHCl* → SiCl* + H*", "times": "2", "rev-vdW-DF2": [0.07, 0.26, 10.9, 11.3, 11.6], "r²SCAN+rVV10": [0.17, 0.22, 11.2, 11.6, 11.9], "optB88-vdW": [0.08, 0.28, 10.7, 11.2, 11.5], "RPBE": [0.1, 0.15, 12.0, 12.3, 12.5], "bonds_at_the_saddle": "Si–H 2.40 Å", "log10_prefactor": 13.6}, {"step": "C2* + H* → CHC*", "times": "9/2", "rev-vdW-DF2": [-0.45, 0.38, 9.4, 10.1, 10.6], "r²SCAN+rVV10": [-0.34, 0.38, 9.4, 10.1, 10.6], "optB88-vdW": [-0.58, 0.42, 9.0, 9.8, 10.3], "RPBE": [-0.64, 0.43, 8.8, 9.6, 10.2], "bonds_at_the_saddle": "C–H 1.66 Å", "log10_prefactor": 13.4}, {"step": "CHC* + H* → C2H2*", "times": "9/2", "rev-vdW-DF2": [-0.6, 0.18, 10.6, 10.9, 11.1], "r²SCAN+rVV10": [-0.57, 0.17, 10.8, 11.1, 11.3], "optB88-vdW": [-0.53, 0.3, 9.3, 9.9, 10.3], "RPBE": [-0.45, 0.52, 7.1, 8.0, 8.7], "bonds_at_the_saddle": "C–H 1.78 Å", "log10_prefactor": 12.5}, {"step": "C2H2* → C2H2(g)", "times": "9/2", "rev-vdW-DF2": [2.07, 2.07, -4.1, -0.4, 2.2], "r²SCAN+rVV10": [2.26, 2.26, -6.2, -2.1, 0.7], "optB88-vdW": [1.93, 1.93, -2.7, 0.8, 3.2], "RPBE": [1.34, 1.34, 3.7, 6.0, 7.7], "log10_prefactor": 17.8}, {"step": "SiCl* + H* → HCl* + Si*", "times": "4", "rev-vdW-DF2": [0.96, 1.04, 2.7, 4.5, 5.8], "r²SCAN+rVV10": [0.96, 1.12, 1.8, 3.8, 5.2], "optB88-vdW": [1.07, 2.3, 4.2, 5.6], "RPBE": [0.86, 1.06, 2.5, 4.4, 5.7], "bonds_at_the_saddle": "Si–Cl 3.53 Å, Cl–H 1.52 Å", "log10_prefactor": 13.7}, {"step": "HCl* → HCl(g)", "times": "4", "rev-vdW-DF2": [0.47, 0.47, 10.0, 10.7, 11.2], "r²SCAN+rVV10": [0.57, 0.57, 8.9, 9.8, 10.4], "optB88-vdW": [0.47, 0.47, 10.0, 10.7, 11.2], "RPBE": [0.04, 0.04, 13.0, 13.1, 13.1], "log10_prefactor": 14.8}, {"step": "Cl* + Si* → SiCl*", "times": "2", "rev-vdW-DF2": [-0.03, 0.06, 11.9, 12.1, 12.1], "r²SCAN+rVV10": [0.03, 0.13, 11.2, 11.4, 11.6], "optB88-vdW": [-0.04, 0.05, 12.0, 12.1, 12.2], "RPBE": [0.03, 0.12, 11.3, 11.5, 11.7], "bonds_at_the_saddle": "Si–Cl 3.07 Å", "log10_prefactor": 12.6}]}]}, "competing_reactions": {"fastest_steps_of_each_reactant_and_ligand": {"Co(acac)3*": [{"step": "Co(acac)3* → Co(CH3C(O)CHC(CH2)O)(acac)2* + H*", "rev-vdW-DF2": [0.73, 5.4, 6.5, 7.3], "r²SCAN+rVV10": [-1.03, 0.72, 5.5, 6.6, 7.4], "optB88-vdW": [-1.14, 0.82, 4.4, 5.7, 6.6], "RPBE": [-0.15, 1.01, 2.4, 4.1, 5.2], "bonds_at_the_saddle": "C–H 1.65 Å", "log10_prefactor": 12.9}, {"step": "Co(acac)3* → Co(acac)2* + acac*", "values": "as above"}, {"step": "Co(acac)3* + H* → Co(acac)2* + Hacac*", "note": "Its top is the highest of several saddles.", "rev-vdW-DF2": [0.96, 3.6, 5.3, 6.5], "r²SCAN+rVV10": [-1.13, 1.09, 2.2, 4.1, 5.5], "optB88-vdW": [-1.31, 1.02, 2.9, 4.8, 6.0], "RPBE": [-0.98, 1.01, 3.0, 4.8, 6.1], "bonds_at_the_saddle": "Co–O 1.96 Å, O–H 1.29 Å", "log10_prefactor": 13.7}, {"step": "Co(acac)3* → Co(acac)3(g)", "rev-vdW-DF2": [2.16, 2.16, -1.8, 2.3, 5.1], "r²SCAN+rVV10": [2.54, 2.54, -5.9, -1.1, 2.2], "optB88-vdW": [2.31, 2.31, -3.4, 0.9, 3.9], "RPBE": [-0.79, 0.0, 13.0, 13.1, 13.1], "log10_prefactor": 21.3}], "SiH2Cl2*": [{"step": "SiH2Cl2* → SiHCl2* + H*", "values": "as above"}, {"step": "SiH2Cl2* → SiH2Cl* + Cl*", "rev-vdW-DF2": [-0.2, 0.42, 8.5, 9.3, 9.9], "r²SCAN+rVV10": [-0.28, 0.46, 8.1, 9.0, 9.6], "optB88-vdW": [-0.08, 0.41, 8.7, 9.4, 10.0], "RPBE": [-0.05, 0.38, 9.0, 9.7, 10.2], "bonds_at_the_saddle": "Si–Cl 2.92 Å", "log10_prefactor": 13.0}, {"step": "SiH2Cl2* → SiH2Cl2(g)", "rev-vdW-DF2": [1.66, 1.66, -0.3, 2.7, 4.7], "r²SCAN+rVV10": [1.88, 1.88, -2.5, 0.8, 3.2], "optB88-vdW": [1.6, 1.6, 0.4, 3.2, 5.2], "RPBE": [0.72, 0.72, 9.8, 11.0, 11.8], "log10_prefactor": 17.3}], "acac*": [{"step": "acac* → CH3C(O)CHC(CH2)O* + H*", "values": "as above"}, {"step": "acac* → CH3CCHC(CH3)O* + O*", "rev-vdW-DF2": [-0.05, 0.83, 3.6, 5.1, 6.2], "r²SCAN+rVV10": [-0.11, 0.86, 3.3, 4.8, 5.9], "optB88-vdW": [-0.04, 0.85, 3.4, 4.9, 6.0], "RPBE": [0.26, 1.07, 1.1, 3.0, 4.4], "bonds_at_the_saddle": "C–O 2.10 Å", "log10_prefactor": 12.4}]}, "the_precursor_alone": {"about": "One dose and purge of the precursor on the clean face at 400 °C, in rev-vdW-DF2's simulation.", "gases_given_off_less_taken_up_per_nm2": {"H2(g)": 8.1, "CO(g)": 1.3, "CO2(g)": 1.1, "Co(acac)3(g)": -0.78, "H2O(g)": 0.068, "C2H2(g)": 0.0086}, "left_on_each_nm2": {"C2*": 4.6, "O*": 1.0}, "one_of_its_routes": "CoSi(s) + Co(acac)3(g) → Co2Si(s) + 3 CO2(g) + 21/2 H2(g) + 6 C2*", "steps": [{"step": "Co(acac)3(g) → Co(acac)3*", "values": "as above"}, {"step": "Co(acac)3* → Co(acac)2* + acac*", "values": "as above"}, {"step": "Co(acac)2* → Co(acac)* + acac*", "values": "as above"}, {"step": "Co(acac)* → Co(CH3C(O)CHC(CH2)O)* + H*", "values": "as above"}, {"step": "Co(CH3C(O)CHC(CH2)O)* → Co* + CH3C(O)CHC(CH2)O*", "values": "as above"}, {"step": "acac* → CH3C(O)CHC(CH2)O* + H*", "times": "2", "values": "as above"}, {"step": "CH3C(O)CHC(CH2)O* → CH3CCHC(CH2)O* + O*", "times": "3", "values": "as above"}, {"step": "CH3CCHC(CH2)O* → CH3CCHCCH2* + O*", "times": "3", "values": "as above"}, {"step": "CH3CCHCCH2* → CH3CCHCCH* + H*", "times": "3", "values": "as above"}, {"step": "CH3CCHCCH* → CH2CCHCCH* + H*", "times": "3", "values": "as above"}, {"step": "CH2CCHCCH* → CH2CCHC* + CH*", "times": "3", "values": "as above"}, {"step": "CH2CCHC* → CH2CCC* + H*", "times": "3", "values": "as above"}, {"step": "CH2CCC* → CH2C* + C2*", "times": "3", "values": "as above"}, {"step": "CH2C* → CHC* + H*", "times": "3", "values": "as above"}, {"step": "CHC* → C2* + H*", "times": "3", "values": "as above"}, {"step": "CH* + O* → HCO*", "times": "3", "values": "as above"}, {"step": "HCO* → CO* + H*", "times": "3", "values": "as above"}, {"step": "CO* + O* → CO2*", "times": "3", "rev-vdW-DF2": [1.19, 1.52, -3.0, -0.2, 1.8], "r²SCAN+rVV10": [1.27, 1.61, -4.0, -1.0, 1.1], "optB88-vdW": [1.26, 1.53, -3.2, -0.3, 1.7], "RPBE": [1.09, 1.42, -1.9, 0.7, 2.5], "bonds_at_the_saddle": "O–C 1.83 Å", "log10_prefactor": 13.2}, {"step": "CO2* → CO2(g)", "times": "3", "rev-vdW-DF2": [0.58, 0.58, 10.1, 11.1, 11.8], "r²SCAN+rVV10": [0.7, 0.7, 8.7, 10.0, 10.8], "optB88-vdW": [0.6, 0.6, 9.8, 10.9, 11.6], "RPBE": [-0.02, 0.0, 13.0, 13.1, 13.1], "log10_prefactor": 16.1}, {"step": "2 H* → H2*", "times": "21/2", "values": "as above"}, {"step": "H2* → H2(g)", "times": "21/2", "values": "as above"}, {"step": "Co* → Co(s)", "values": "as above"}, {"step": "2 CoSi(s) → Co2Si(s) + Si*", "reaction_energy_eV": {"rev-vdW-DF2": 0.94, "r²SCAN+rVV10": 0.9, "optB88-vdW": 0.84, "RPBE": 0.96}}, {"step": "Co(s) + Si* → CoSi(s)", "reaction_energy_eV": {"rev-vdW-DF2": -1.09, "r²SCAN+rVV10": -0.94, "optB88-vdW": -1.0, "RPBE": -1.05}}]}, "by_thermodynamics": {"about": "Each reactant's most favourable overall reaction by itself or with the film, whatever its rate, among the calculated solids and this network's gases, by rev-vdW-DF2's free energy at 300 °C.", "Co(acac)3": {"reaction": "7 CoSi(s) + Co(acac)3(g) → 4 Co2Si(s) + 3 SiO2(s) + 39/4 C(s) + 21/4 CH4(g)", "electronic energy, and free energy at 200, 300 and 400 °C with each gas at 1 bar, in eV": {"rev-vdW-DF2": [-14.93, -17.24, -17.64, -18.03], "r²SCAN+rVV10": [-16.03, -18.34, -18.74, -19.12], "optB88-vdW": [-16.03, -18.34, -18.74, -19.13], "RPBE": [-13.02, -15.33, -15.73, -16.12]}, "agreement": "The functionals agree on the sign at 300 °C, where they differ by up to 3.01 eV, or 17% of its mean size."}, "SiH2Cl2": {"reaction": "1/2 CoSi(s) + SiH2Cl2(g) → 1/2 CoSi2(s) + 1/2 SiCl4(g) + H2(g)", "electronic energy, and free energy at 200, 300 and 400 °C with each gas at 1 bar, in eV": {"rev-vdW-DF2": [-0.19, -0.37, -0.4, -0.44], "r²SCAN+rVV10": [-0.21, -0.4, -0.43, -0.46], "optB88-vdW": [-0.14, -0.33, -0.36, -0.39], "RPBE": [-0.03, -0.21, -0.24, -0.27]}, "agreement": "The functionals agree on the sign at 300 °C, where they differ by up to 0.19 eV, or 53% of its mean size."}}, "decomposition_in_the_gas": {"method": "Single points in Gaussian bases in our DFT code, on PBE0-D3(BJ) structures, for the single steps that a search with the learned potential OrbMol-v2 found likeliest. Saddles have transition-state theory's rates, and bonds that break without one a ceiling, from rejoining at every collision. The rates are for 10 Pa of the vapour in 100 Pa of N2, and are forward ones alone, so less is lost where the products rejoin. Surfaces, chains and routes of several steps aren't counted, and can be far faster. Against 5 measured rates of silanes' and aluminium alkyls' eliminations at high pressure, the rates were off by a mean factor of 18.1 in ωB97M-V, 19.8 in PBE0-D3(BJ) and 86.0 in r²SCAN-D4. As free-energy barriers, in ωB97M-V, 8 differences between them of over 0.2 eV (0.68 on average) were 29% off, and 100% had the right sign. So ωB97M-V missed our pass mark (tenfold, with differences under 50% off and 85% right in sign). No transition metal's rate was checked, nor the slowing at low pressure. These rates aren't in the simulation.", "Co(acac)3": {"fastest_at_400_°C": "Co(acac)3 → Co(acac)2 + acac", "doubts": ["Some of these results are doubtful; see the notes after them."], "log10 of a ceiling on the calculated channels' forward rate per second at 200, 300 and 400 °C": {"ωB97M-V": [3.7, 6.5, 6.8], "PBE0-D3(BJ)": [6.1, 6.8, 6.8], "r²SCAN-D4": [-4.1, 0.7, 4.1], "ωB97M(2)": [-4.9, 0.1, 3.5]}, "notes_on_the_results": {"doubts": ["The fastest channel, Co(acac)3 → Co(acac)2 + acac, needs a change of spin, so its real rate may be lower by many powers of ten."]}}, "SiH2Cl2": {"fastest_at_400_°C": "SiH2Cl2 → SiHCl + HCl", "log10 of the calculated channels' forward rate per second at 200, 300 and 400 °C": {"ωB97M-V": [-18.9, -13.3, -9.4], "PBE0-D3(BJ)": [-17.4, -12.1, -8.4], "r²SCAN-D4": [-18.2, -12.7, -8.9], "ωB97M(2)": [-19.7, -14.0, -10.0], "CCSD(T)": [-19.3, -13.6, -9.7]}}}}, "simulated_growth": {"about": "Simulated every 25 °C. Growth is the metal's atoms a nm² in the last cycle, and counts from 0.15. It's unlimited, as in chemical vapour deposition, if it's over 30 or if a dose of the precursor by itself still deposits over a quarter as much after 200 to 1,900 s of it, on the shared steps, which lack any traps or routes that this cycle's add. That deposit may then still be changing, by tenfold or more. What one reactant deposits otherwise is named at about that share, and etching is a net loss of the metal. Such rates assume an endless supply of gas. Self-limited growth needn't be saturated, since the cycle may clear the residues that stop a reactant by itself. A window is where growth is self-limited, the metal's share of the deposit is within 9 at.% of the film's, the precursor doesn't go on depositing with its residues, and no foreign solid is named. One is named only if it's favoured at the end of every dose (in unlimited growth, of the precursor's), among the elements and the incomplete set of compounds, nearly all binary, that were calculated. The face also has to hold over one atom a nm² of each of its foreign elements, even if only in whole ligands, so a solid may be favoured within a window too. Of several, the one that gains most for each of its atoms is named, though another may be more stable. Wherever growth passed those tests as self-limited, up to five cycles were also run with the precursor's dose 100 times as long, and likewise with that of any co-reactant with Al or Zn. The precursor's part of a deposit is its metal, and that co-reactant's is all the rest. Unless that part was then under 4.5 atoms a nm², or under 7.5 times the usual growth, whole runs followed with the dose 10 and 100 times as long, and one that swings gives its mean. A rise from one length to the next is steep if each usual dose's length adds over 0.15 atoms a nm², and over a quarter of the usual growth. Growth doesn't count as self-limited where that part passes 45 atoms a nm² (80 for the precursor on a metal, with a co-reactant of Si or B, or with one of Al or Zn where the precursor alone deposits under 0.15) with or after a steep rise, even if it then levels off. Where the hundredfold dose gave under 45, but over 13.5 and over 22.5 times the usual growth, a dose 1,000 times as long was run too, which counts only if its own rise is steep. All those runs start from the clean face, which a longer dose can poison sooner, so a rise can be missed. The amounts are given up to 400 °C, and not for the further runs. All four functionals put every checked deposition from a halide, a carbonyl or RuO4 too far uphill, by about half of its enthalpy's mean size, so a lack of growth, or etching, may be false even where they agree.", "doubt": "The precursor's carbon has no sink in the model's main runs, so any that stays shuts the face, and limits the growth by assumption. A lack of deposition by the precursor alone, or a window's upper end, is therefore no sign that it's stable. In the other limit, if its carbon can also become graphite with no barrier, which may be too easy, the precursor alone first goes on depositing at 325 °C in rev-vdW-DF2. Only bare C atoms and chains become graphite, so any other fragments can jam the face, and delay that by over 100 K. ", "rev-vdW-DF2": {"outcomes": {"50 to 175 °C": "no growth of CoSi, with solid SiO2 favoured", "200 to 425 °C": "no growth of CoSi, with solid C favoured", "450 to 650 °C": "self-limited growth, off the film's composition, with solid C favoured"}, "°C": [100, 150, 200, 250, 300, 350, 400], "Co in a cycle": [0, 0, 0, 0, 0, 0, 0.031], "Si in a cycle": [0.0061, 0, 0, 0, 0, 0, 0.061], "Co from the precursor alone, with no sink for its carbon": [0, 0, 0, 0, 0, 0, 0.0052], "Co from the precursor alone, if its residues can form solids, and its carbon graphite, with no barrier": [0, 0, 0, 0, 0.067, 0.39, 1.7], "C left in broken ligands by its first dose": [12, 11, 10, 9.9, 10, 8.9, 9.2], "at_400_°C_where_the_cycles_give_no_growth": {"left_on_each_nm2": {"Si*": 13, "C2*": 5.0}, "most_limiting_step": "C2H2* → C2H2(g), in the dose and purge of SiH2Cl2. Its barrier on the bare face is 2.07 eV. Made ten times faster both ways, it raises the growth a few cycles later from 0.031 to 0.33, the most of 37 tried that pile up no residue. Over the last 20 of 200 more cycles the mean growth is 0.33 with that haste, and 0.031 without."}}, "r²SCAN+rVV10": {"outcomes": {"50 to 275 °C": "no growth of CoSi, with solid SiO2 favoured", "300 °C": "no growth of CoSi, with solid C favoured", "325 °C": "no growth of CoSi, with solid SiC favoured", "350 to 475 °C": "no growth of CoSi, with solid C favoured", "500 to 650 °C": "no growth of CoSi, with solid SiC favoured"}, "°C": [100, 150, 200, 250, 300, 350, 400], "Co in a cycle": [0, 0, 0, 0, 0, 0, 0.0069], "Si in a cycle": [0, 0.0059, 0, 0, 0, 0, 0.014], "Co from the precursor alone, with no sink for its carbon": [0, 0, 0, 0, 0, 0, 0], "Co from the precursor alone, if its residues can form solids, and its carbon graphite, with no barrier": [0, 0, 0, 0, 0, 0.032, 0.021], "still_changing_in_the_last_cycle": "250 °C", "C left in broken ligands by its first dose": [12, 13, 13, 12, 10, 8.6], "at_400_°C_where_the_cycles_give_no_growth": {"left_on_each_nm2": {"Si*": 13, "C2*": 5.3, "CH2CCHCCH*": 0.088}, "most_limiting_step": "C2H2* → C2H2(g), in the dose and purge of SiH2Cl2. Its barrier on the bare face is 2.26 eV. Made ten times faster both ways, it raises the growth a few cycles later from 0.0069 to 0.019, the most of 33 tried that pile up no residue. Over the last 20 of 200 more cycles the mean growth is 0.018 with that haste, and 0.0069 without."}}, "optB88-vdW": {"outcomes": {"50 to 225 °C": "no growth of CoSi, with solid SiO2 favoured", "250 to 325 °C": "no growth of CoSi, with solid C favoured", "350 to 475 °C": "self-limited growth, off the film's composition, with solid C favoured", "500 to 650 °C": "self-limited growth, off the film's composition"}, "°C": [100, 150, 200, 250, 300, 350, 400], "Co in a cycle": [0, 0, 0, 0, 0.0067, 0.16, 0.44], "Si in a cycle": [0, 0, 0, 0, 0.013, 0.31, 0.89], "Co from the precursor alone, with no sink for its carbon": [0.0091, 0, 0, 0, 0, 0, 0.023], "Co from the precursor alone, if its residues can form solids, and its carbon graphite, with no barrier": [0.0091, 0, 0, 0, 0.03, 0.011, 0], "C left in broken ligands by its first dose": [13, 13, 14, 13, 11, 8.6, 8.5], "at_325_°C_where_the_cycles_give_no_growth": {"left_on_each_nm2": {"Si*": 13, "C2*": 2.5, "CH2CCHCCH*": 1.6, "CH2CCC*": 0.064}, "most_limiting_step": "C2H2* → C2H2(g), in the dose and purge of SiH2Cl2. Its barrier on the bare face is 1.93 eV. Made ten times faster both ways, it raises the growth a few cycles later from 0.047 to 0.34, the most of 40 tried that pile up no residue. Over the last 20 of 200 more cycles the mean growth is 0.34 with that haste, and 0.047 without."}}, "RPBE": {"outcomes": {"50 to 650 °C": "no growth of CoSi"}, "°C": [100, 150, 200, 250, 300, 350, 400], "Co in a cycle": [0, 0, 0, 0, 0, 0, 0], "Si in a cycle": [0, 0, 0, 0, 0, 0, 0], "Co from the precursor alone, with no sink for its carbon": [0, 0, 0, 0, 0, 0, 0], "Co from the precursor alone, if its residues can form solids, and its carbon graphite, with no barrier": [0, 0, 0, 0, 0, 0, 0], "C left in broken ligands by its first dose": [0, 0, 0, 0, 0, 0, 0], "at_400_°C_where_the_cycles_give_no_growth": {"left_on_each_nm2": {"Si*": 13}}}, "rev-vdW-DF2, if every adsorbate crowds every other": {"50 to 75 °C": "no growth of CoSi, with solid SiO2 favoured", "100 to 175 °C": "no growth of CoSi", "200 to 275 °C": "no growth of CoSi, with solid C favoured", "300 to 650 °C": "no growth of CoSi"}, "rev-vdW-DF2, if a metal atom can join or leave the film with one halogen, as at a kink": {"50 to 175 °C": "no growth of CoSi, with solid SiO2 favoured", "200 to 425 °C": "no growth of CoSi, with solid C favoured", "450 to 650 °C": "self-limited growth, off the film's composition, with solid C favoured"}}, "one_simulated_cycle": {"about": "Cycle 18 of rev-vdW-DF2's simulation at 450 °C, on each nm². Only the largest amounts are given.", "doses": [{"dose": "Co(acac)3", "gases_given_off_less_taken_up": {"H2(g)": 2.0, "CO(g)": 0.96, "Co(acac)3(g)": -0.2, "CO2(g)": 0.11, "C2H2(g)": 0.0068}, "left_after_its_purge": {"Si*": 13, "C2*": 4.9}, "change_in_solids": {"CoSi2(s)": 0.17, "CoSi(s)": 0.024}}, {"dose": "SiH2Cl2", "gases_given_off_less_taken_up": {"SiH2Cl2(g)": -4700, "SiCl2(g)": 4700, "H2(g)": 4700, "C2H2(g)": 0.93, "HCl(g)": 0.78, "SiHCl3(g)": 0.0085}, "left_after_its_purge": {"Si*": 13, "C2*": 4.0}, "change_in_solids": {"CoSi2(s)": 0.024, "CoSi(s)": -0.024}}]}, "simulated_window_up_to_400_°C": {"rev-vdW-DF2": "none", "r²SCAN+rVV10": "none", "optB88-vdW": "none", "RPBE": "none", "agreement": "No functional has one.", "rev-vdW-DF2, if every adsorbate crowds every other": "none", "rev-vdW-DF2, if a metal atom can join or leave the film with one halogen, as at a kink": "none", "self-limited growth, without the window's other conditions": {"rev-vdW-DF2": "none", "r²SCAN+rVV10": "none", "optB88-vdW": "350 to 400 °C", "RPBE": "none"}}}